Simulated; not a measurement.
{"formula": "La2NiHfS5", "space_group": "Cmc2_1", "property": "orbital make-up of the electronic states", "method": {"name": "r²SCAN, with Löwdin's projections of the states", "program": "our DFT code", "known_error": "In our tests on 61 crystals, our DFT code and VASP agreed within 0.05 eV on a centre and 1 point on a share nine times in ten, but another choice of orbitals often changes a share by 10 to 60% of itself, and typically moves a centre by 0.1 eV, or by 0.3 for an early metal's d and 0.7 for a metal's p."}, "notes": ["Our DFT code projects the states on free atoms' orbitals, made orthogonal by Löwdin's method, and our own script averages over energy, so counts and shares are approximate.", "A shell's centre is the mean energy of the middle 80% of its filled states, over all its element's atoms, and its marks are the means around their 10% and 90% points. Its count includes its share of the bonds, so a formally empty shell has one too.", "Energies are from the Fermi level, and states are counted down to −12 eV, or −17 for La 5d, Hf 5d and S 3p. A shell may have gaps between its marks, so its centre is a mean and needn't be a level. Weight in a distant band can pull a mark far out, and the centre too.", "Densities of states are of both spins, and are converged to about 5%, except beside narrow peaks and in dips. Those at the Fermi level are averaged over about 0.1 eV, so beside a steep edge they take in its tail.", "The rest of the states lies in shells that aren't named, such as most elements' outer s, or in no orbital, as between the atoms. Most metals' empty p shells aren't projected on, so their neighbours' counts and shares take in part of that weight.", "The d shell of La is wide enough to take in part of the neighbours' states, so its weight in the filled states and at the Fermi level can be too high.", "The f shell of La is empty in the free atom, so its count is mixed in from other states, and its weight in the filled states and at the Fermi level depends much on the projection.", "These states are calculated without spin–orbit coupling, which would split Hf 5d."], "caution": "The crystal's structure or ground state is in some doubt; see the notes after the results.", "structure": {"cell": {"a": 3.837, "b": 16.47, "c": 11.757}, "sites": [["La", "4a", 0, 0.1182, 0], ["La", "4a", 0, 0.1187, 0.3618], ["Ni", "4a", 0, 0.4315, 0.0963], ["Hf", "4a", 0, 0.1785, 0.6814], ["S", "4a", 0, 0.0309, 0.6911], ["S", "4a", 0, 0.3052, 0.0332], ["S", "4a", 0, 0.3026, 0.3346], ["S", "4a", 0, 0.3409, 0.6813], ["S", "4a", 0, 0.5001, 0.9326]], "relaxed_in": "r²SCAN", "starting_structure": "a calculated one from the Alexandria database"}, "values": {"filled_shells": {"La 5d": {"electrons_per_atom": 1.8, "centre_eV": null, "lower_mark_eV": null, "upper_mark_eV": -1.5}, "La 4f": {"electrons_per_atom": 0.2, "centre_eV": -2.76, "lower_mark_eV": -4.7, "upper_mark_eV": -0.6}, "Ni 3d": {"electrons_per_atom": 8.8, "centre_eV": -1.61, "lower_mark_eV": -4.1, "upper_mark_eV": -0.6}, "Hf 5d": {"electrons_per_atom": 2.8, "centre_eV": null, "lower_mark_eV": null, "upper_mark_eV": -0.8}, "S 3p": {"electrons_per_atom": 4.6, "centre_eV": -4.12, "lower_mark_eV": -5.8, "upper_mark_eV": -2.3}}, "states_at_the_fermi_level_per_eV_per_atom": 0.064, "mean_states_per_eV_per_atom_in_ranges_from_the_fermi_level": {"−1.5 to 0 eV": 0.61, "−0.3 to 0 eV": 0.16, "0 to 0.3 eV": 0.14, "0 to 1.5 eV": 0.3}, "shares_at_the_fermi_level_percent": {"Ni 3d": 47, "S 3p": 23, "Hf 5d": 14, "La 5d": 8, "La 4f": 4, "the rest": 4}, "states_at_the_fermi_level_per_eV_per_atom_of_its_element": {"La 5d": 0.022, "La 4f": 0.013, "Ni 3d": 0.27, "Hf 5d": 0.08, "S 3p": 0.026}}, "ground_state": {"method": "r²SCAN", "program": "our DFT code", "energy_above_hull_meV_per_atom": 50, "magnetic_order": "none"}, "notes_on_the_results": {"notes": ["Part of La 5d lies far down, among the s bands, which pull its lower mark down to −12.6 eV, and can pull its centre too, which comes out at −4.87 eV, so neither is given as a value.", "Part of Hf 5d lies far down, among the s bands, which pull its lower mark down to −11.0 eV, and can pull its centre too, which comes out at −4.20 eV, so neither is given as a value.", "Within 1.5 eV of the Fermi level the density of states, per eV and atom and averaged over about 0.1 eV, is highest (1.06) at −1.35 eV. It stays above half of that from −1.68 to −1.18 eV, which reaches beyond those 1.5 eV. Within 1.5 eV of the Fermi level it is lowest (0.063) at +0.05 eV.", "The remaining notes are on the crystal's structure and ground state.", "The ground state's bands, in r²SCAN, touch or overlap only slightly, and that functional can close a real gap."]}, "run_times": {"this_property": ["Our DFT code, r²SCAN single point with density of states (18 atoms, 300 k-points, 1,944-point k-mesh for the density of states): 4.2 min on 16 vCPUs (AMD EPYC)."]}}